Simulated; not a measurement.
{"formula": "Y3Pd20P6", "space_group": "Fm-3m", "property": "electric field gradients and quadrupole couplings", "method": {"name": "r²SCAN", "program": "dft", "known_error": "In our tests on 74 crystals, 83 quadrupole couplings of various elements lay typically 10% from the measured ones, and within 25% four times in five, though small ones can be far off."}, "notes": ["The gradients are for atoms at rest. Vzz is the tensor's principal value of largest size. A site's number counts its element's sites in the structure's order."], "caution": "Some of these results are doubtful; see the notes after them.", "values": {"sites": {"Y1": {"Vzz_1e21_V_per_m2": 0.0}, "Y2": {"Vzz_1e21_V_per_m2": 0.0}, "Pd1": {"Vzz_1e21_V_per_m2": null}, "Pd2": {"Vzz_1e21_V_per_m2": null}, "P": {"Vzz_1e21_V_per_m2": 0.54, "asymmetry": 0.0, "Vzz_axis": "along ⟨100⟩"}}}, "structure": {"cell": {"a": 12.187}, "sites": [["Y", "4a", 0, 0, 0], ["Y", "8c", 0.25, 0.25, 0.25], ["Pd", "32f", 0.3846, 0.3846, 0.3846], ["Pd", "48h", 0, 0.1729, 0.1729], ["P", "24e", 0.2627, 0, 0]], "relaxed_in": "r²SCAN", "starting_structure": "a calculated one from the Materials Cloud three-dimensional crystals database, as copied in the data set Massive Atomic Diversity"}, "ground_state": {"method": "r²SCAN", "program": "dft", "energy_above_hull_meV_per_atom": 0, "magnetic_order": "none"}, "notes_on_the_results": {"notes": ["In 10²¹ V/m², Vzz comes out as +5.31 (asymmetry 0.00) at Pd1 and +3.77 (asymmetry 0.34) at Pd2. That isn't given as a value, since it's what is left of large parts that cancel, on which our codes have disagreed.", "At P, a coarser mesh of k-points changes the gradient by 12%.", "Among the atoms of P, Vzz lies along 3 different directions.", "By Löwdin's projections, P's p orbital along the axis of Vzz holds 1.22 electrons, and the two across it 1.21 each on average. These counts move charge from anions to cations, so they compare only between sites with like neighbours, and to about 0.03 electron. In our tests an imbalance of under 0.2 electron followed the gradient poorly."]}, "run_times": {"this_property": ["r²SCAN single point with electric field gradients (29 atoms, 6×6×6 k-mesh): 12 s on 16 vCPUs (AMD EPYC).", "r²SCAN single point with electric field gradients (29 atoms, 5×5×5 k-mesh): 2.0 min on 4 vCPUs (Intel Xeon).", "r²SCAN single point (29 atoms, 6×6×6 k-mesh): 20 s on 16 vCPUs (AMD EPYC).", "Together these used 17 vCPU-minutes."]}}